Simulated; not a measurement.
{"material": "amorphous SiO₂/largely crystalline HfO₂ with an oxide layer of 50% Ce and 50% Sc", "family": "dipole layers between amorphous silica and largely crystalline hafnia", "design": {"dopant": "Sc", "codopant": "Ce", "share": 50}, "added_cations_1e14_per_cm2": {"Ce": 3.63, "Sc": 3.63}, "method": "Learned potentials made this structure. NEP89 quenched the two films, and PET-MAD relaxed them, and then, with every mass set to 25 u, melted the middle of the stack at 5000 K, held it at 3200 K for 4.5 ps, cooled it to 1400 K in 9 ps and then to 100 K, and relaxed it. r²SCAN at 500 eV (PAW, Γ point, dipole correction) then relaxed it for up to 12 steps, towards 0.12 eV/Å. Atoms tagged 0 stayed where the potentials put them, and those tagged 2 moved as one body. The undoped stacks' and crystalline oxides' values were calculated beforehand in the DFT code, with the same PAW files. A threshold shift is the vacuum step of a blank, which is the same stack with a layer of HfO₂, less this stack's.", "check_against_measurements": "This method missed its check: for six elements, differences between mean shifts were 0.32 V off, where 0.25 was allowed and predicting no change gives 0.44. That supports a large change's direction, and not its size. The other quantities are unchecked. No measured shift was compared for Ce. Measured with Sc alone, in other stacks: −0.05 V for a whole film of its oxide, with fixed charge taken out (Adachi et al., ECS Transactions 11(4), 157, 2007).", "limits": "There is no silicon channel, gate metal or fixed charge, and the layer was put at the interface by hand. The potentials have no explicit long-range electrostatics. PET-MAD's energies favour large dipoles more than r²SCAN's do, so it probably exaggerates differences between layers. The slab's free faces can set its gap. The melt's height is fixed by an assumed volume for each oxide, which the added thickness mostly repeats.", "note": "This is one small glass. Its step scatters from glass to glass by 0.6 to 1.2 V, depending on the layer, so only the mean of many is a prediction. A state's shares are as the DFT code divides it among the atoms, and another division would give other shares.", "zero_of_the_shifts": "The blank only adds HfO₂ to HfO₂, which should shift nothing, yet its vacuum step lies 0.26 ± 0.05 V from that of the stack with no layer, for an unknown cause. So the zero of these shifts is unsure by about that much, and those from the blank were mostly more negative than the measured ones.", "threshold_shift_of_all_cells_V": {"mean": -0.417, "standard_error": 0.062, "cells": 126, "mean_from_the_stack_with_no_layer": -0.152}, "r2SCAN": {"vacuum_step_hafnia_less_silica_eV": -0.953, "slab_gap_eV": 1.792, "highest_filled_state_shares": {"Si": 0.0, "O": 0.92, "Hf": 0.05, "Sc": 0.01, "Ce": 0.02}, "lowest_empty_state_shares": {"Si": 0.0, "O": 0.03, "Hf": 0.0, "Sc": 0.0, "Ce": 0.96}, "threshold_shift_V": -0.314, "largest_force_left_eV_per_angstrom": 0.106, "dopants": {"Ce": {"effective_coordination_number": 4.8, "oxygen_bond_angstrom": 2.205, "share_of_its_oxygens_on_Si": 0.59, "share_of_its_oxygens_on_Hf": 0.35}, "Sc": {"effective_coordination_number": 5.21, "oxygen_bond_angstrom": 2.078, "share_of_its_oxygens_on_Si": 0.33, "share_of_its_oxygens_on_Hf": 0.61}}, "Si_O_Si_bridges": 41, "oxygens_on_one_Si": 14, "O_O_bonds": 0}, "structure_from_the_learned_potentials": {"cell_angstrom": [10.5, 10.5, 29.0], "elements": "Si O Si O O O O O O Si O O Si O O O Si O O O Si O O O Si O O O O O Si O Si Si Si Si Si Si O O O O O Si Si O O O Si O O Si O Si Si O O Si O Si O O O O Si O O O O O Si O O O O Hf O O O O Hf O O Hf O Hf Hf O O O O O Hf O Hf O Hf O Hf Hf Hf O Hf O Hf O Hf O Hf O O Hf O O Hf O Hf O O O O O O Hf Hf Hf Hf O O O O Hf O O O O O O O O O Hf O O O O O Sc O O O O O Sc Ce Ce O Sc O Ce O Ce O Sc O O", "tags": "1101011001111011100000001111101011110001110010010010100110011011100100011222211212221212111121121112121222112221121122111211122112222222111122121111111111111111111111", "positions_angstrom": [[8.211, 6.904, 13.923], [9.557, 7.655, 14.442], [9.562, 9.841, 6.448], [6.554, 5.037, 11.333], [8.583, 8.67, 5.84], [10.379, 2.822, 12.098], [2.404, 1.362, 11.981], [3.155, 3.699, 8.003], [9.185, 4.072, 5.743], [1.998, 4.01, 15.498], [3.423, 1.016, 9.532], [1.038, 7.422, 10.388], [7.04, 7.921, 9.682], [2.905, 9.26, 7.736], [3.247, 6.898, 11.769], [6.576, 2.739, 10.401], [2.855, 9.982, 9.233], [1.441, 1.63, 7.438], [7.373, 2.01, 5.922], [2.531, 6.176, 7.453], [7.741, 3.559, 6.374], [5.068, 5.57, 7.732], [2.299, 7.861, 5.512], [6.284, 1.317, 8.194], [3.697, 1.7, 11.028], [1.075, 3.118, 9.712], [1.333, 9.956, 9.772], [4.854, 0.843, 11.809], [7.194, 9.409, 10.282], [8.574, 0.166, 7.465], [4.429, 7.87, 11.139], [7.752, 3.458, 8.03], [2.086, 6.244, 10.825], [7.34, 2.216, 9.118], [5.792, 3.607, 11.499], [8.348, 10.396, 10.87], [7.122, 0.737, 6.938], [2.515, 6.272, 5.835], [0.587, 4.054, 7.458], [3.653, 9.062, 10.325], [6.006, 3.153, 13.056], [3.151, 5.628, 9.764], [2.121, 0.061, 5.534], [1.067, 1.28, 5.87], [8.131, 5.536, 11.181], [4.037, 5.784, 5.358], [10.129, 0.573, 5.535], [8.099, 6.855, 10.256], [3.575, 5.255, 8.287], [0.416, 9.106, 6.96], [4.22, 3.271, 11.07], [7.108, 8.424, 6.539], [7.25, 6.09, 14.948], [5.492, 5.781, 6.172], [1.964, 9.177, 6.409], [9.678, 9.455, 10.946], [10.332, 0.217, 14.272], [1.657, 3.068, 8.175], [7.347, 8.009, 8.098], [0.201, 3.844, 10.925], [9.229, 4.511, 10.541], [6.373, 9.893, 6.379], [1.187, 5.063, 11.44], [2.05, 2.791, 14.443], [0.72, 8.961, 10.905], [0.985, 2.749, 5.16], [1.237, 5.369, 5.287], [8.432, 1.215, 9.868], [6.233, 7.219, 5.906], [6.572, 4.59, 5.846], [0.334, 4.105, 5.858], [4.978, 8.514, 12.5], [7.735, 8.971, 16.28], [2.444, 8.29, 22.019], [0.681, 3.356, 23.834], [4.193, 7.176, 22.306], [5.938, 5.77, 21.82], [2.306, 2.238, 18.249], [4.28, 1.876, 20.19], [7.697, 0.55, 23.771], [5.72, 0.404, 19.637], [4.189, 3.36, 23.832], [0.687, 0.547, 23.777], [4.186, 1.925, 22.308], [0.697, 1.734, 20.195], [0.693, 7.173, 22.312], [9.332, 5.586, 19.686], [7.684, 3.359, 23.83], [5.227, 2.379, 15.964], [7.553, 4.299, 20.095], [9.424, 6.82, 18.058], [3.401, 4.074, 16.387], [9.435, 4.509, 23.407], [7.388, 0.804, 14.971], [5.884, 5.452, 19.599], [2.431, 0.513, 21.822], [9.652, 0.4, 19.717], [7.389, 8.296, 13.591], [7.714, 2.869, 18.648], [2.435, 4.508, 23.407], [0.454, 3.05, 18.285], [5.936, 3.041, 22.012], [7.685, 8.001, 18.055], [4.185, 5.8, 23.774], [0.683, 1.923, 22.305], [4.199, 8.608, 23.834], [8.618, 9.807, 14.537], [0.581, 6.994, 20.179], [5.938, 4.51, 23.401], [7.692, 8.609, 23.832], [5.943, 8.293, 22.011], [4.22, 2.852, 17.828], [0.841, 4.571, 19.541], [9.436, 5.769, 21.826], [2.478, 5.795, 19.724], [1.046, 9.938, 19.156], [9.446, 9.761, 23.403], [9.446, 8.291, 22.019], [5.037, 10.45, 14.398], [9.447, 1.646, 18.182], [4.594, 5.952, 14.746], [0.697, 8.606, 23.84], [3.961, 9.679, 19.871], [2.616, 0.676, 19.596], [0.533, 8.133, 18.372], [7.688, 1.925, 22.301], [5.946, 9.758, 23.402], [6.648, 1.258, 17.992], [6.352, 9.143, 19.043], [5.94, 0.516, 21.82], [7.684, 5.802, 23.779], [7.692, 7.176, 22.306], [4.189, 0.55, 23.776], [2.434, 3.037, 22.022], [9.441, 0.516, 21.816], [2.429, 5.765, 21.824], [9.182, 4.166, 18.211], [7.729, 1.454, 20.204], [4.31, 6.846, 20.202], [7.695, 6.855, 20.083], [0.687, 5.798, 23.784], [2.444, 9.758, 23.408], [3.955, 4.495, 19.232], [9.435, 3.043, 22.014], [4.957, 8.886, 16.663], [0.825, 8.385, 16.446], [5.556, 7.37, 10.096], [4.445, 8.198, 18.562], [1.718, 5.466, 14.817], [0.773, 3.732, 16.509], [6.084, 3.946, 17.962], [4.257, 0.749, 17.954], [2.474, 7.266, 18.36], [6.326, 1.113, 13.269], [5.424, 7.941, 14.88], [3.366, 9.997, 13.068], [5.998, 6.718, 18.035], [0.832, 1.724, 13.349], [9.157, 9.188, 18.896], [1.259, 7.494, 14.66], [7.969, 0.29, 12.41], [5.639, 4.329, 15.231], [8.609, 5.957, 12.669], [5.765, 0.39, 16.367], [3.146, 8.526, 14.573], [1.39, 9.059, 12.39]]}, "structure_after_r2SCAN": {"cell_angstrom": [10.5, 10.5, 29.0], "elements": "Si O Si O O O O O O Si O O Si O O O Si O O O Si O O O Si O O O O O Si O Si Si Si Si Si Si O O O O O Si Si O O O Si O O Si O Si Si O O Si O Si O O O O Si O O O O O Si O O O O Hf O O O O Hf O O Hf O Hf Hf O O O O O Hf O Hf O Hf O Hf Hf Hf O Hf O Hf O Hf O Hf O O Hf O O Hf O Hf O O O O O O Hf Hf Hf Hf O O O O Hf O O O O O O O O O Hf O O O O O Sc O O O O O Sc Ce Ce O Sc O Ce O Ce O Sc O O", "tags": "1101011001111011100000001111101011110001110010010010100110011011100100011222211212221212111121121112121222112221121122111211122112222222111122121111111111111111111111", "positions_angstrom": [[8.516, 7.061, 13.757], [9.921, 7.812, 14.08], [9.562, 9.841, 6.448], [6.698, 5.102, 11.076], [8.583, 8.67, 5.84], [10.45, 3.047, 12.126], [2.492, 1.505, 11.842], [3.155, 3.699, 8.003], [9.185, 4.072, 5.743], [2.577, 4.084, 15.25], [3.553, 1.094, 9.446], [1.17, 7.549, 10.382], [7.135, 8.004, 9.691], [2.905, 9.26, 7.736], [3.363, 7.018, 11.761], [6.717, 2.676, 10.446], [2.948, 10.068, 9.183], [1.441, 1.63, 7.438], [7.373, 2.01, 5.922], [2.531, 6.176, 7.453], [7.741, 3.559, 6.374], [5.068, 5.57, 7.732], [2.299, 7.861, 5.512], [6.284, 1.317, 8.194], [3.813, 1.809, 10.928], [1.134, 3.165, 9.72], [1.444, 10.094, 9.759], [4.946, 1.0, 11.794], [7.341, 9.51, 10.221], [8.574, 0.166, 7.465], [4.518, 8.032, 11.133], [7.752, 3.458, 8.03], [2.207, 6.361, 10.805], [7.396, 2.205, 9.092], [5.915, 3.716, 11.371], [8.515, 10.475, 10.786], [7.122, 0.737, 6.938], [2.515, 6.272, 5.835], [0.587, 4.054, 7.458], [3.775, 9.138, 10.215], [6.173, 3.361, 12.94], [3.241, 5.7, 9.761], [2.121, 0.061, 5.534], [1.067, 1.28, 5.87], [8.262, 5.621, 11.066], [4.037, 5.784, 5.358], [10.129, 0.573, 5.535], [8.261, 6.999, 10.243], [3.575, 5.255, 8.287], [0.416, 9.106, 6.96], [4.355, 3.38, 10.921], [7.108, 8.424, 6.539], [7.654, 6.363, 14.943], [5.492, 5.781, 6.172], [1.964, 9.177, 6.409], [9.836, 9.541, 10.972], [10.669, 0.448, 14.086], [1.657, 3.068, 8.175], [7.347, 8.009, 8.098], [0.293, 3.979, 10.885], [9.359, 4.624, 10.398], [6.373, 9.893, 6.379], [1.283, 5.192, 11.406], [2.618, 2.807, 14.251], [0.894, 9.09, 10.908], [0.985, 2.749, 5.16], [1.237, 5.369, 5.287], [8.588, 1.268, 9.764], [6.233, 7.219, 5.906], [6.572, 4.59, 5.846], [0.334, 4.105, 5.858], [5.079, 8.757, 12.439], [8.155, 9.217, 15.986], [3.005, 8.53, 21.715], [1.242, 3.597, 23.53], [4.754, 7.416, 22.002], [6.499, 6.01, 21.516], [2.887, 2.481, 18.003], [4.831, 2.12, 19.873], [8.258, 0.79, 23.467], [6.247, 0.619, 19.434], [4.75, 3.601, 23.529], [1.248, 0.788, 23.473], [4.748, 2.166, 22.004], [1.231, 1.951, 19.882], [1.254, 7.414, 22.009], [9.9, 5.828, 19.387], [8.246, 3.6, 23.526], [5.729, 2.534, 15.699], [8.093, 4.534, 19.803], [9.962, 7.03, 17.754], [3.956, 4.241, 16.157], [9.996, 4.749, 23.104], [7.757, 1.002, 14.77], [6.419, 5.708, 19.294], [2.992, 0.753, 21.519], [10.184, 0.619, 19.408], [7.67, 8.41, 13.337], [8.247, 3.14, 18.374], [2.996, 4.748, 23.104], [1.007, 3.245, 18.026], [6.498, 3.281, 21.709], [8.223, 8.209, 17.738], [4.746, 6.04, 23.47], [1.244, 2.163, 22.002], [4.76, 8.849, 23.53], [8.954, 10.009, 14.214], [1.128, 7.226, 19.865], [6.499, 4.75, 23.098], [8.253, 8.849, 23.528], [6.504, 8.533, 21.707], [4.842, 2.966, 17.628], [1.414, 4.802, 19.228], [9.997, 6.009, 21.523], [3.046, 6.014, 19.419], [1.59, 10.169, 18.802], [10.007, 10.002, 23.1], [10.007, 8.531, 21.715], [5.348, 10.646, 14.317], [9.948, 1.866, 17.884], [5.047, 6.079, 14.382], [1.258, 8.846, 23.536], [4.544, 9.907, 19.699], [3.152, 0.872, 19.298], [1.072, 8.352, 18.064], [8.249, 2.165, 21.998], [6.507, 9.998, 23.099], [6.883, 1.72, 17.808], [6.906, 9.478, 18.602], [6.501, 0.757, 21.516], [8.245, 6.042, 23.476], [8.254, 7.416, 22.003], [4.75, 0.79, 23.472], [2.995, 3.277, 21.718], [10.002, 0.756, 21.512], [2.99, 6.005, 21.52], [9.756, 4.391, 17.941], [8.286, 1.659, 19.887], [4.857, 7.084, 19.904], [8.244, 7.108, 19.769], [1.248, 6.038, 23.481], [3.005, 9.999, 23.104], [4.534, 4.722, 18.958], [9.996, 3.284, 21.71], [5.378, 9.053, 16.398], [1.208, 8.467, 16.111], [5.68, 7.459, 10.169], [4.963, 8.463, 18.307], [2.248, 5.492, 14.494], [1.303, 3.837, 16.209], [6.653, 4.269, 17.612], [4.672, 0.827, 17.683], [3.022, 7.499, 18.058], [6.542, 1.339, 13.188], [5.74, 8.082, 14.615], [3.524, 10.312, 13.184], [6.508, 7.0, 17.766], [1.066, 2.012, 13.279], [9.701, 9.407, 18.575], [1.625, 7.495, 14.354], [8.157, 0.429, 12.308], [6.109, 4.525, 15.082], [8.707, 5.94, 12.591], [6.258, 0.49, 16.204], [3.427, 8.677, 14.477], [1.635, 9.181, 12.356]]}, "run_times": ["melt and quench of 2 cells with the learned potential PET-MAD, 64 runs (166 atoms): 2,159 to 4,455 s each on 4 vCPUs (AMD EPYC, Intel Xeon).", "r²SCAN relaxation, 127 runs (166 atoms): 387 to 5,953 s each on 16 vCPUs (AMD EPYC, Intel Xeon).", "HSE06 single point, 4 runs (166 atoms): 468 to 1,099 s each on 16 vCPUs (AMD EPYC, Intel Xeon)."]}